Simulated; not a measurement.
{"formula": "C7H10N2O2", "space_group": "P-1", "property": "spin–orbit splittings at the band edges", "method": {"name": "r²SCAN with spin–orbit coupling", "program": "dft", "known_error": "In our tests on 11 semiconductors with no atom heavier than tellurium, r²SCAN's split-off energies were typically 5% under the measured ones (in Carrier and Wei, arXiv:cond-mat/0403409), while its gaps are usually too narrow, and its spin splittings have had only one test against measurement (Sakano et al., arXiv:1205.3005)."}, "notes": ["The bands, and so the gap, were made self-consistent with spin–orbit coupling, with no atom moved.", "The crystal has an inversion, which with time reversal keeps every level twofold, so no band's spins are split.", "Coordinates of k are in the reciprocal axes of the conventional cell.", "The remaining notes are on the crystal's structure and ground state.", "In a crystal of molecules, the gap in r²SCAN+rVV10 was typically 35 to 45% narrower than by G₀W₀ in our tests."], "values": {"r²SCAN_gap_without_the_coupling_eV": 3.8, "r²SCAN_gap_with_the_coupling_eV": 3.8, "valence_top_at": "near k = (0.4, 0.33, −0.52)", "conduction_bottom_at": "zone-boundary point k = (0, 0.5, −0.5)", "valence_spin_splitting_meV": 0, "valence_spin_splitting_coefficient_α_eV_Å": 0, "conduction_spin_splitting_meV": 0, "conduction_spin_splitting_coefficient_α_eV_Å": 0}, "structure": {"cell": {"a": 7.17, "b": 7.59, "c": 7.885, "alpha": 107.25, "beta": 116.01, "gamma": 98.63}, "sites": [["C", "2i", 0.014, 0.2727, 0.0088], ["C", "2i", 0.0405, 0.1306, 0.8631], ["C", "2i", 0.0991, 0.186, 0.4369], ["C", "2i", 0.1282, 0.0335, 0.2898], ["C", "2i", 0.2483, 0.6272, 0.8906], ["C", "2i", 0.3746, 0.9292, 0.1812], ["C", "2i", 0.4861, 0.7562, 0.5343], ["H", "2i", 0.0724, 0.8545, 0.6055], ["H", "2i", 0.0942, 0.5126, 0.7705], ["H", "2i", 0.1482, 0.3278, 0.4333], ["H", "2i", 0.2023, 0.1521, 0.8826], ["H", "2i", 0.2005, 0.1992, 0.5945], ["H", "2i", 0.3224, 0.7014, 0.8252], ["H", "2i", 0.3614, 0.5646, 0.9795], ["H", "2i", 0.3321, 0.7848, 0.4962], ["H", "2i", 0.4942, 0.6447, 0.5962], ["H", "2i", 0.4952, 0.7039, 0.3955], ["O", "2i", 0.163, 0.4187, 0.1573], ["O", "2i", 0.441, 0.0464, 0.7951], ["N", "2i", 0.2002, 0.7662, 0.0251], ["N", "2i", 0.3327, 0.0632, 0.3114]], "relaxed_in": "r²SCAN+rVV10", "starting_structure": "a measured one from the Crystallography Open Database"}, "ground_state": {"method": "r²SCAN+rVV10", "program": "dft", "energy_above_hull_meV_per_atom": 139, "magnetic_order": "none"}, "notes_on_the_results": {"notes": ["Without the coupling, neither edge is a threefold level that lies clear of the other bands, so no split-off energy is given.", "The remaining notes are on the crystal's structure and ground state.", "Its volume ends 9% smaller than in the measured structure from which it began. The calculation leaves out thermal and zero-point expansion."]}, "run_times": {"this_property": ["r²SCAN single point, 2 runs (42 atoms): 9 s (36 k-points) and 11 s (150 k-points) on 16 vCPUs.", "r²SCAN single point with band energies, 2 runs (42 atoms, 36 k-points): 5 s (bands at 22 k-points) and 18 s (bands at 126 k-points) on 16 vCPUs.", "r²SCAN+SOC single point with band energies (42 atoms, 36 k-points, with a search for the band edges over many further k-points): 10 s on 16 vCPUs (AMD EPYC).", "Together these used 14 vCPU-minutes."]}}